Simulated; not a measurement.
{"formula": "CeNi2Al3", "space_group": "P6/mmm", "property": "a calculation that gave no result", "of": "relaxed structure and ground state", "method": {"name": "MS2", "program": "VASP 6.6.1", "in_general": "The crystal is relaxed with density functional theory in VASP, a plane-wave PAW code, using MS2, a meta-GGA functional, with spin. DFT starts from a learned potential's guess (PET-MAD or PET-OMat) where that lies near the starting structure, and from the starting structure too where the guess goes far. A few collinear magnetic orders are tried wherever a moment survives, and the relaxation keeps the starting symmetry unless such an order lowers it. All this is at 0 K, for perfectly ordered crystals, without zero-point energy, spin–orbit coupling, a Hubbard U or long-range dispersion forces. VASP gives the energies, forces and stresses, and our own optimiser moves the atoms and the cell, with the stress corrected for the finite cutoff. In our tests, runs on one structure settled in states up to 0.17 eV per atom apart, and volumes were up to 8% too small."}, "notes": ["Its times may leave out other runs that it had begun."], "structure": {"relaxed_in": null, "starting_structure": "a calculated one from the Materials Project", "before_relaxation": {"space_group": "P6/mmm", "cell": {"a": 5.25, "c": 4.016}, "sites": [["Ce", "1a", 0, 0, 0], ["Ni", "2c", "1/3", "2/3", 0], ["Al", "3g", 0.5, 0, 0.5]]}}, "notes_on_the_results": {"notes": ["The electrons settled in another state when the bands were calculated."]}, "run_times": {"this_calculation": ["VASP, MS2 single point, 11 runs: from 4.7 min (6 atoms, 80 k-points, spin-polarised, light settings) to 3.8 h (12 atoms, 144 k-points, spin-polarised, light settings) on 4 vCPUs (AMD EPYC), summing to 11 h.", "VASP, MS2 single point, 3 runs (12 atoms, 320 k-points, spin-polarised): 35 min to 2.4 h each on 16 vCPUs, summing to 4.8 h.", "The learned potential PET-OMat, finite-difference Hessian to precondition DFT's relaxation, 7 runs: from 7 s (6 atoms) to 15 s (12 atoms) on 4 vCPUs, summing to 69 s.", "VASP, MS2 relaxation, 7 runs: from 3.4 min (6 atoms, 288 k-points, 3 steps) to 94 min (6 atoms, 640 k-points, spin-polarised, 6 steps) on 16 vCPUs, summing to 4.9 h.", "VASP, MS2 relaxation, with its SCF unconverged (12 atoms, 320 k-points, spin-polarised): 1.9 h on 16 vCPUs (Intel Xeon).", "VASP, check of an input that wasn't run, unfinished: 3 s on 16 vCPUs (Intel Xeon).", "VASP, MS2 single point with band energies (12 atoms, 320 k-points, bands at 74 k-points, spin-polarised): 77 min on 16 vCPUs (Intel Xeon).", "Together these used 250 vCPU-hours."]}}